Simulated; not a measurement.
{"material": "amorphous TiO₂ on GaN", "family": "amorphous insulators on GaN and silicon carbide", "design": {"channel": "GaN", "host": "Ti", "guest": null, "share": 0.4, "nitrogen": 0}, "what": "one periodic stack of amorphous TiO₂ and GaN(0001), with two interfaces", "formula": "Ga120Ti36H18N120O81", "method": "Quenched from the melt with the learned potential PET-MAD, and partly relaxed in r²SCAN with the channel's inner planes held. The barriers use this stack's line-up, HSE06 edges for the channel, and dielectric-dependent PBE0 edges for the vibrating glass. The channel is two mirrored halves, whose backs are capped with hydrogen and face each other across a gap.", "check_against_measurements": {"summary": "Barriers for holes were compared with 18 photoemission values from three groups, mostly of simple oxides on GaN. A change of insulator within one group's values was 0.63 eV off, against 1.03 eV for predicting no change, but among the metal oxides alone it was hardly better than predicting no change. Barriers for electrons failed the same check (1.6 eV off, no better than no change), and oxynitrides, the interface's own dipole and the other properties are unchecked.", "properties": {"barrier for holes": {"bar": "missed, with an error in a change of 0.63 eV, where 0.5 was allowed and predicting no change gives 1.03", "least_change_taken_as_resolved": "0.65 eV"}}, "failed": {"barrier for electrons": "an error in a change of 1.63 eV, against a bar of 0.50 and 1.60 for predicting no change"}}, "caveats": ["The hybrid's gaps of these glasses can miss those of real films by about 2 eV either way. Silica's is 9.9 eV against a measured 8.9 (Afanas'ev and Stesmans, 2000), and MgO's barriers on GaN are 2.3 eV for holes and 0.1 for electrons, against a measured 1.2 and 2.8 (Supardan and colleagues, 2019)."], "caution": "Some of these results are doubtful; see the notes after them.", "against_photoemission": "In this design's mean, the insulator's conduction edge over the channel's valence edge is 0.48 eV above one group's measured value, and the barrier for holes is 0.53 eV above one group's measured value.", "quench_ps": 13.8, "barriers_ev": {"electrons": 0.564, "holes": 0.943}, "r2scan_gap_at_one_k_point_ev": 2.122, "largest_force_left_ev_angstrom": 0.078, "structure_from_learned_potential": {"lattice_angstrom": [[9.567, 5.524, 0.0], [-9.567, 5.524, 0.0], [0.0, 0.0, 46.261]], "sites_fractional": [["Ga", 0.9976, 0.4999, 0.6067], ["Ga", 0.1606, 0.8298, 0.6054], ["Ga", 0.9923, 0.997, 0.6079], ["Ga", 0.1633, 0.3329, 0.6066], ["Ga", 0.3275, 0.6622, 0.6049], ["Ga", 0.3309, 0.1661, 0.6075], ["Ga", 0.4982, 0.5019, 0.6055], ["Ga", 0.6632, 0.8343, 0.6061], ["Ga", 0.4997, 0.001, 0.6046], ["Ga", 0.6676, 0.3335, 0.6068], ["Ga", 0.8301, 0.6685, 0.6057], ["Ga", 0.8304, 0.1673, 0.6061], ["N", 0.1629, 0.6647, 0.5918], ["N", 0.3296, 0.9982, 0.5933], ["N", 0.1617, 0.1638, 0.5939], ["N", 0.3291, 0.4957, 0.5916], ["N", 0.4949, 0.8305, 0.5922], ["N", 0.4995, 0.3334, 0.5938], ["N", 0.665, 0.6689, 0.5919], ["N", 0.8295, 0.0004, 0.5924], ["N", 0.6659, 0.1685, 0.5914], ["N", 0.8323, 0.5028, 0.5928], ["N", 0.9965, 0.8356, 0.5922], ["N", 0.997, 0.3335, 0.5924], ["Ga", 0.166, 0.666, 0.5501], ["Ga", 0.3327, 0.9997, 0.5506], ["Ga", 0.1657, 0.1661, 0.5512], ["Ga", 0.3326, 0.4991, 0.55], ["Ga", 0.4997, 0.8328, 0.5502], ["Ga", 0.5002, 0.3331, 0.551], ["Ga", 0.6668, 0.6672, 0.5502], ["Ga", 0.8331, 0.0001, 0.5505], ["Ga", 0.6674, 0.1675, 0.55], ["Ga", 0.8334, 0.5004, 0.5506], ["Ga", 0.9993, 0.8341, 0.5503], ["Ga", 0.9997, 0.3335, 0.5505], ["N", 0.0, 0.5, 0.5365], ["N", 0.1667, 0.8333, 0.5365], ["N", 0.0, 0.0, 0.5365], ["N", 0.1667, 0.3333, 0.5365], ["N", 0.3333, 0.6667, 0.5365], ["N", 0.3333, 0.1667, 0.5365], ["N", 0.5, 0.5, 0.5365], ["N", 0.6667, 0.8333, 0.5365], ["N", 0.5, 0.0, 0.5365], ["N", 0.6667, 0.3333, 0.5365], ["N", 0.8333, 0.6667, 0.5365], ["N", 0.8333, 0.1667, 0.5365], ["Ga", 0.0, 0.5, 0.4942], ["Ga", 0.1667, 0.8333, 0.4942], ["Ga", 0.0, 0.0, 0.4942], ["Ga", 0.1667, 0.3333, 0.4942], ["Ga", 0.3333, 0.6667, 0.4942], ["Ga", 0.3333, 0.1667, 0.4942], ["Ga", 0.5, 0.5, 0.4942], ["Ga", 0.6667, 0.8333, 0.4942], ["Ga", 0.5, 0.0, 0.4942], ["Ga", 0.6667, 0.3333, 0.4942], ["Ga", 0.8333, 0.6667, 0.4942], ["Ga", 0.8333, 0.1667, 0.4942], ["N", 0.1667, 0.6667, 0.4804], ["N", 0.3333, 1.0, 0.4804], ["N", 0.1667, 0.1667, 0.4804], ["N", 0.3333, 0.5, 0.4804], ["N", 0.5, 0.8333, 0.4804], ["N", 0.5, 0.3333, 0.4804], ["N", 0.6667, 0.6667, 0.4804], ["N", 0.8333, 1.0, 0.4804], ["N", 0.6667, 0.1667, 0.4804], ["N", 0.8333, 0.5, 0.4804], ["N", 0.0, 0.8333, 0.4804], ["N", 1.0, 0.3333, 0.4804], ["Ga", 0.1667, 0.6667, 0.4381], ["Ga", 0.3333, 1.0, 0.4381], ["Ga", 0.1667, 0.1667, 0.4381], ["Ga", 0.3333, 0.5, 0.4381], ["Ga", 0.5, 0.8333, 0.4381], ["Ga", 0.5, 0.3333, 0.4381], ["Ga", 0.6667, 0.6667, 0.4381], ["Ga", 0.8333, 1.0, 0.4381], ["Ga", 0.6667, 0.1667, 0.4381], ["Ga", 0.8333, 0.5, 0.4381], ["Ga", 0.0, 0.8333, 0.4381], ["Ga", 1.0, 0.3333, 0.4381], ["N", 0.0, 0.5, 0.4242], ["N", 0.1667, 0.8333, 0.4242], ["N", 0.0, 0.0, 0.4242], ["N", 0.1667, 0.3333, 0.4242], ["N", 0.3333, 0.6667, 0.4242], ["N", 0.3333, 0.1667, 0.4242], ["N", 0.5, 0.5, 0.4242], ["N", 0.6667, 0.8333, 0.4242], ["N", 0.5, 0.0, 0.4242], ["N", 0.6667, 0.3333, 0.4242], ["N", 0.8333, 0.6667, 0.4242], ["N", 0.8333, 0.1667, 0.4242], ["Ga", 0.0, 0.5, 0.3819], ["Ga", 0.1667, 0.8333, 0.3819], ["Ga", 0.0, 0.0, 0.3819], ["Ga", 0.1667, 0.3333, 0.3819], ["Ga", 0.3333, 0.6667, 0.3819], ["Ga", 0.3333, 0.1667, 0.3819], ["Ga", 0.5, 0.5, 0.3819], ["Ga", 0.6667, 0.8333, 0.3819], ["Ga", 0.5, 0.0, 0.3819], ["Ga", 0.6667, 0.3333, 0.3819], ["Ga", 0.8333, 0.6667, 0.3819], ["Ga", 0.8333, 0.1667, 0.3819], ["N", 0.1667, 0.6667, 0.3681], ["N", 0.3333, 1.0, 0.3681], ["N", 0.1667, 0.1667, 0.3681], ["N", 0.3333, 0.5, 0.3681], ["N", 0.5, 0.8333, 0.3681], ["N", 0.5, 0.3333, 0.3681], ["N", 0.6667, 0.6667, 0.3681], ["N", 0.8333, 1.0, 0.3681], ["N", 0.6667, 0.1667, 0.3681], ["N", 0.8333, 0.5, 0.3681], ["N", 0.0, 0.8333, 0.3681], ["N", 1.0, 0.3333, 0.3681], ["H", 0.3333, 1.0, 0.3461], ["H", 0.1667, 0.1667, 0.3461], ["H", 0.3333, 0.5, 0.3461], ["H", 0.5, 0.8333, 0.3461], ["H", 0.6667, 0.6667, 0.3461], ["H", 0.6667, 0.1667, 0.3461], ["H", 0.8333, 0.5, 0.3461], ["H", 0.0, 0.8333, 0.3461], ["H", 1.0, 0.3333, 0.3461], ["Ga", 0.9988, 0.5005, 0.9996], ["Ga", 0.1672, 0.8389, 0.9976], ["Ga", 0.9994, 0.0003, 0.0006], ["Ga", 0.1674, 0.3373, 0.9994], ["Ga", 0.3341, 0.6671, 0.9998], ["Ga", 0.3383, 0.1682, 0.9987], ["Ga", 0.4978, 0.499, 0.9999], ["Ga", 0.6641, 0.8346, 0.0003], ["Ga", 0.4969, 0.9967, 0.0001], ["Ga", 0.6672, 0.3365, 0.0017], ["Ga", 0.8348, 0.6677, 0.0006], ["Ga", 0.8357, 0.1684, 0.001], ["N", 0.1664, 0.6704, 0.0118], ["N", 0.3319, 0.0003, 0.0139], ["N", 0.1689, 0.1688, 0.0119], ["N", 0.3331, 0.5009, 0.0144], ["N", 0.499, 0.8324, 0.0148], ["N", 0.4988, 0.3345, 0.0148], ["N", 0.666, 0.6674, 0.0127], ["N", 0.8326, 0.0002, 0.0144], ["N", 0.6661, 0.1661, 0.0129], ["N", 0.8356, 0.5026, 0.0145], ["N", 0.0021, 0.8356, 0.0141], ["N", 0.0006, 0.3351, 0.0145], ["Ga", 0.1669, 0.6678, 0.0551], ["Ga", 0.3326, 0.9998, 0.0557], ["Ga", 0.1677, 0.1674, 0.0552], ["Ga", 0.3334, 0.5001, 0.0561], ["Ga", 0.4998, 0.833, 0.0563], ["Ga", 0.4991, 0.3332, 0.0563], ["Ga", 0.6665, 0.6666, 0.0557], ["Ga", 0.8333, 0.9999, 0.0563], ["Ga", 0.6662, 0.1662, 0.0558], ["Ga", 0.8343, 0.5006, 0.0564], ["Ga", 0.0012, 0.8339, 0.056], ["Ga", 0.0005, 0.3338, 0.0562], ["N", 0.0, 0.5, 0.07], ["N", 0.1667, 0.8333, 0.07], ["N", 0.0, 0.0, 0.07], ["N", 0.1667, 0.3333, 0.07], ["N", 0.3333, 0.6667, 0.07], ["N", 0.3333, 0.1667, 0.07], ["N", 0.5, 0.5, 0.07], ["N", 0.6667, 0.8333, 0.07], ["N", 0.5, 0.0, 0.07], ["N", 0.6667, 0.3333, 0.07], ["N", 0.8333, 0.6667, 0.07], ["N", 0.8333, 0.1667, 0.07], ["Ga", 0.0, 0.5, 0.1123], ["Ga", 0.1667, 0.8333, 0.1123], ["Ga", 0.0, 0.0, 0.1123], ["Ga", 0.1667, 0.3333, 0.1123], ["Ga", 0.3333, 0.6667, 0.1123], ["Ga", 0.3333, 0.1667, 0.1123], ["Ga", 0.5, 0.5, 0.1123], ["Ga", 0.6667, 0.8333, 0.1123], ["Ga", 0.5, 0.0, 0.1123], ["Ga", 0.6667, 0.3333, 0.1123], ["Ga", 0.8333, 0.6667, 0.1123], ["Ga", 0.8333, 0.1667, 0.1123], ["N", 0.1667, 0.6667, 0.1261], ["N", 0.3333, 1.0, 0.1261], ["N", 0.1667, 0.1667, 0.1261], ["N", 0.3333, 0.5, 0.1261], ["N", 0.5, 0.8333, 0.1261], ["N", 0.5, 0.3333, 0.1261], ["N", 0.6667, 0.6667, 0.1261], ["N", 0.8333, 1.0, 0.1261], ["N", 0.6667, 0.1667, 0.1261], ["N", 0.8333, 0.5, 0.1261], ["N", 0.0, 0.8333, 0.1261], ["N", 1.0, 0.3333, 0.1261], ["Ga", 0.1667, 0.6667, 0.1684], ["Ga", 0.3333, 1.0, 0.1684], ["Ga", 0.1667, 0.1667, 0.1684], ["Ga", 0.3333, 0.5, 0.1684], ["Ga", 0.5, 0.8333, 0.1684], ["Ga", 0.5, 0.3333, 0.1684], ["Ga", 0.6667, 0.6667, 0.1684], ["Ga", 0.8333, 1.0, 0.1684], ["Ga", 0.6667, 0.1667, 0.1684], ["Ga", 0.8333, 0.5, 0.1684], ["Ga", 0.0, 0.8333, 0.1684], ["Ga", 1.0, 0.3333, 0.1684], ["N", 0.0, 0.5, 0.1823], ["N", 0.1667, 0.8333, 0.1823], ["N", 0.0, 0.0, 0.1823], ["N", 0.1667, 0.3333, 0.1823], ["N", 0.3333, 0.6667, 0.1823], ["N", 0.3333, 0.1667, 0.1823], ["N", 0.5, 0.5, 0.1823], ["N", 0.6667, 0.8333, 0.1823], ["N", 0.5, 0.0, 0.1823], ["N", 0.6667, 0.3333, 0.1823], ["N", 0.8333, 0.6667, 0.1823], ["N", 0.8333, 0.1667, 0.1823], ["Ga", 0.0, 0.5, 0.2246], ["Ga", 0.1667, 0.8333, 0.2246], ["Ga", 0.0, 0.0, 0.2246], ["Ga", 0.1667, 0.3333, 0.2246], ["Ga", 0.3333, 0.6667, 0.2246], ["Ga", 0.3333, 0.1667, 0.2246], ["Ga", 0.5, 0.5, 0.2246], ["Ga", 0.6667, 0.8333, 0.2246], ["Ga", 0.5, 0.0, 0.2246], ["Ga", 0.6667, 0.3333, 0.2246], ["Ga", 0.8333, 0.6667, 0.2246], ["Ga", 0.8333, 0.1667, 0.2246], ["N", 0.1667, 0.6667, 0.2384], ["N", 0.3333, 1.0, 0.2384], ["N", 0.1667, 0.1667, 0.2384], ["N", 0.3333, 0.5, 0.2384], ["N", 0.5, 0.8333, 0.2384], ["N", 0.5, 0.3333, 0.2384], ["N", 0.6667, 0.6667, 0.2384], ["N", 0.8333, 1.0, 0.2384], ["N", 0.6667, 0.1667, 0.2384], ["N", 0.8333, 0.5, 0.2384], ["N", 0.0, 0.8333, 0.2384], ["N", 1.0, 0.3333, 0.2384], ["H", 0.3333, 1.0, 0.2605], ["H", 0.1667, 0.1667, 0.2605], ["H", 0.3333, 0.5, 0.2605], ["H", 0.5, 0.8333, 0.2605], ["H", 0.6667, 0.6667, 0.2605], ["H", 0.6667, 0.1667, 0.2605], ["H", 0.8333, 0.5, 0.2605], ["H", 0.0, 0.8333, 0.2605], ["H", 1.0, 0.3333, 0.2605], ["O", 0.3305, 0.1633, 0.6467], ["Ti", 0.3181, 0.8205, 0.7005], ["O", 0.2846, 0.9563, 0.6909], ["O", 0.6561, 0.8404, 0.6466], ["O", 0.0708, 0.0086, 0.7853], ["O", 0.4499, 0.2477, 0.8659], ["O", 0.3492, 0.1206, 0.8165], ["Ti", 0.4756, 0.817, 0.9342], ["O", 0.7225, 0.5834, 0.8031], ["Ti", 0.8254, 0.327, 0.6702], ["O", 0.115, 0.5517, 0.7433], ["O", 0.8466, 0.289, 0.9087], ["Ti", 0.7179, 0.0437, 0.8357], ["O", 0.8004, 0.9225, 0.8077], ["O", 0.3559, 0.6597, 0.9604], ["O", 0.8283, 0.0216, 0.6934], ["O", 0.1921, 0.513, 0.7952], ["Ti", 0.3409, 0.4972, 0.9357], ["O", 0.3214, 0.2626, 0.7666], ["Ti", 0.8357, 0.9652, 0.8819], ["O", 0.9106, 0.0877, 0.7501], ["O", 0.8561, 0.1892, 0.8026], ["O", 0.1554, 0.6577, 0.6883], ["Ti", 0.2264, 0.1597, 0.7973], ["O", 0.5942, 0.0848, 0.8021], ["Ti", 0.1714, 0.4862, 0.6709], ["O", 0.6699, 0.9907, 0.9134], ["O", 0.4729, 0.474, 0.9599], ["O", 0.8358, 0.1666, 0.6465], ["O", 0.3753, 0.8746, 0.9137], ["O", 0.5352, 0.1735, 0.9185], ["Ti", 0.2983, 0.2085, 0.8894], ["O", 0.8764, 0.4812, 0.6958], ["O", 0.166, 0.3667, 0.96], ["O", 0.2425, 0.0432, 0.9077], ["O", 0.8843, 0.5869, 0.7513], ["O", 0.1045, 0.2328, 0.8055], ["O", 0.4178, 0.6319, 0.7509], ["O", 0.1307, 0.1413, 0.6897], ["O", 0.1354, 0.4134, 0.9097], ["Ti", 0.8272, 0.9952, 0.9416], ["Ti", 0.5642, 0.6405, 0.731], ["Ti", 0.9934, 0.3436, 0.9401], ["O", 0.9843, 0.4724, 0.9599], ["O", 0.9548, 0.7235, 0.8254], ["O", 0.9483, 0.7832, 0.6915], ["Ti", 0.9376, 0.4754, 0.7342], ["O", 0.6442, 0.3439, 0.7654], ["Ti", 0.8272, 0.8106, 0.6712], ["O", 0.662, 0.8672, 0.9605], ["O", 0.162, 0.8739, 0.9568], ["O", 0.5018, 0.5449, 0.6438], ["O", 0.0606, 0.3987, 0.8497], ["O", 0.9081, 0.4385, 0.8023], ["Ti", 0.4626, 0.265, 0.7461], ["Ti", 0.0448, 0.3707, 0.8125], ["O", 0.1439, 0.3343, 0.6465], ["O", 0.6767, 0.8926, 0.8563], ["Ti", 0.7865, 0.1133, 0.729], ["Ti", 0.2879, 0.123, 0.6835], ["O", 0.1089, 0.7839, 0.6433], ["Ti", 0.4683, 0.9609, 0.7682], ["O", 0.9684, 0.9783, 0.9606], ["O", 0.826, 0.6804, 0.646], ["O", 0.9555, 0.714, 0.9065], ["O", 0.3796, 0.1674, 0.9597], ["O", 0.6279, 0.9972, 0.7464], ["O", 0.8646, 0.6908, 0.9614], ["Ti", 0.2789, 0.6479, 0.7672], ["O", 0.6649, 0.3709, 0.9634], ["Ti", 0.939, 0.0685, 0.7877], ["O", 0.6628, 0.3312, 0.8206], ["Ti", 0.7918, 0.5907, 0.8887], ["O", 0.6498, 0.4697, 0.911], ["O", 0.7059, 0.1628, 0.6935], ["O", 0.9454, 0.9362, 0.8574], ["O", 0.6115, 0.1097, 0.8599], ["O", 0.9954, 0.4938, 0.6472], ["O", 0.7092, 0.3355, 0.6455], ["Ti", 0.0023, 0.6691, 0.6703], ["O", 0.0053, 0.3251, 0.69], ["O", 0.8663, 0.1367, 0.8593], ["O", 0.7363, 0.6713, 0.8601], ["O", 0.5538, 0.4748, 0.7385], ["O", 0.4897, 0.8451, 0.687], ["Ti", 0.0439, 0.2826, 0.8811], ["O", 0.8324, 0.8618, 0.915], ["Ti", 0.5355, 0.3478, 0.939], ["Ti", 0.6706, 0.1511, 0.9011], ["O", 0.3357, 0.8208, 0.7386], ["O", 0.7149, 0.7192, 0.7527], ["O", 0.1701, 0.2342, 0.8693], ["O", 0.8685, 0.1705, 0.9608], ["O", 0.8337, 0.2879, 0.7478], ["Ti", 0.7342, 0.2685, 0.7893], ["O", 0.8347, 0.491, 0.8633], ["O", 0.443, 0.6514, 0.914], ["O", 0.458, 0.9532, 0.9618], ["O", 0.3324, 0.5368, 0.6909], ["O", 0.4241, 0.2402, 0.7077], ["Ti", 0.6478, 0.0001, 0.6685], ["O", 0.3133, 0.6359, 0.6444], ["O", 0.5428, 0.02, 0.6431], ["O", 0.6414, 0.7034, 0.6929], ["O", 0.3606, 0.3469, 0.9154], ["O", 0.3675, 0.8074, 0.7904], ["Ti", 0.8409, 0.7952, 0.8323], ["Ti", 0.9931, 0.156, 0.6733], ["Ti", 0.839, 0.5316, 0.8257], ["O", 0.9511, 0.9817, 0.6477], ["Ti", 0.4818, 0.6603, 0.6664], ["O", 0.4222, 0.0866, 0.7564], ["Ti", 0.5107, 0.1833, 0.8377], ["Ti", 0.9778, 0.8206, 0.9381], ["O", 0.9514, 0.1207, 0.9083], ["Ti", 0.7184, 0.5578, 0.7646], ["Ti", 0.3438, 0.0027, 0.9356]]}, "structure_after_r2scan": {"lattice_angstrom": [[9.567, 5.524, 0.0], [-9.567, 5.524, 0.0], [0.0, 0.0, 46.261]], "sites_fractional": [["Ga", 0.9996, 0.4995, 0.6066], ["Ga", 0.1626, 0.8297, 0.6059], ["Ga", 0.995, 0.9973, 0.6077], ["Ga", 0.1652, 0.3328, 0.6066], ["Ga", 0.3298, 0.663, 0.6052], ["Ga", 0.333, 0.1658, 0.6077], ["Ga", 0.4999, 0.502, 0.606], ["Ga", 0.6654, 0.8345, 0.6063], ["Ga", 0.5019, 0.0016, 0.6051], ["Ga", 0.6693, 0.3334, 0.607], ["Ga", 0.8318, 0.6681, 0.6059], ["Ga", 0.8328, 0.1675, 0.6062], ["N", 0.1649, 0.6649, 0.5921], ["N", 0.3316, 0.998, 0.5935], ["N", 0.1644, 0.1643, 0.594], ["N", 0.3311, 0.4964, 0.592], ["N", 0.4973, 0.8311, 0.5925], ["N", 0.5012, 0.3338, 0.594], ["N", 0.6667, 0.6689, 0.5922], ["N", 0.8316, 0.0004, 0.5925], ["N", 0.668, 0.1687, 0.5916], ["N", 0.8342, 0.5026, 0.5929], ["N", 0.9986, 0.8351, 0.5925], ["N", 0.9994, 0.3336, 0.5924], ["Ga", 0.1662, 0.6662, 0.5502], ["Ga", 0.333, 0.9997, 0.5507], ["Ga", 0.166, 0.1662, 0.5512], ["Ga", 0.3328, 0.4992, 0.5502], ["Ga", 0.4999, 0.8329, 0.5503], ["Ga", 0.5005, 0.3334, 0.5511], ["Ga", 0.6669, 0.6673, 0.5503], ["Ga", 0.8333, 0.0002, 0.5505], ["Ga", 0.6675, 0.1674, 0.5501], ["Ga", 0.8337, 0.5004, 0.5506], ["Ga", 0.9996, 0.834, 0.5505], ["Ga", 1.0, 0.3335, 0.5505], ["N", 0.0, 0.5, 0.5365], ["N", 0.1667, 0.8333, 0.5365], ["N", 0.0, 0.0, 0.5365], ["N", 0.1667, 0.3333, 0.5365], ["N", 0.3333, 0.6667, 0.5365], ["N", 0.3333, 0.1667, 0.5365], ["N", 0.5, 0.5, 0.5365], ["N", 0.6667, 0.8333, 0.5365], ["N", 0.5, 0.0, 0.5365], ["N", 0.6667, 0.3333, 0.5365], ["N", 0.8333, 0.6667, 0.5365], ["N", 0.8333, 0.1667, 0.5365], ["Ga", 0.0, 0.5, 0.4942], ["Ga", 0.1667, 0.8333, 0.4942], ["Ga", 0.0, 0.0, 0.4942], ["Ga", 0.1667, 0.3333, 0.4942], ["Ga", 0.3333, 0.6667, 0.4942], ["Ga", 0.3333, 0.1667, 0.4942], ["Ga", 0.5, 0.5, 0.4942], ["Ga", 0.6667, 0.8333, 0.4942], ["Ga", 0.5, 0.0, 0.4942], ["Ga", 0.6667, 0.3333, 0.4942], ["Ga", 0.8333, 0.6667, 0.4942], ["Ga", 0.8333, 0.1667, 0.4942], ["N", 0.1667, 0.6667, 0.4804], ["N", 0.3333, 1.0, 0.4804], ["N", 0.1667, 0.1667, 0.4804], ["N", 0.3333, 0.5, 0.4804], ["N", 0.5, 0.8333, 0.4804], ["N", 0.5, 0.3333, 0.4804], ["N", 0.6667, 0.6667, 0.4804], ["N", 0.8333, 1.0, 0.4804], ["N", 0.6667, 0.1667, 0.4804], ["N", 0.8333, 0.5, 0.4804], ["N", 0.0, 0.8333, 0.4804], ["N", 1.0, 0.3333, 0.4804], ["Ga", 0.1667, 0.6667, 0.4381], ["Ga", 0.3333, 1.0, 0.4381], ["Ga", 0.1667, 0.1667, 0.4381], ["Ga", 0.3333, 0.5, 0.4381], ["Ga", 0.5, 0.8333, 0.4381], ["Ga", 0.5, 0.3333, 0.4381], ["Ga", 0.6667, 0.6667, 0.4381], ["Ga", 0.8333, 1.0, 0.4381], ["Ga", 0.6667, 0.1667, 0.4381], ["Ga", 0.8333, 0.5, 0.4381], ["Ga", 0.0, 0.8333, 0.4381], ["Ga", 1.0, 0.3333, 0.4381], ["N", 0.0, 0.5, 0.4242], ["N", 0.1667, 0.8333, 0.4242], ["N", 0.0, 0.0, 0.4242], ["N", 0.1667, 0.3333, 0.4242], ["N", 0.3333, 0.6667, 0.4242], ["N", 0.3333, 0.1667, 0.4242], ["N", 0.5, 0.5, 0.4242], ["N", 0.6667, 0.8333, 0.4242], ["N", 0.5, 0.0, 0.4242], ["N", 0.6667, 0.3333, 0.4242], ["N", 0.8333, 0.6667, 0.4242], ["N", 0.8333, 0.1667, 0.4242], ["Ga", 0.0, 0.5, 0.3819], ["Ga", 0.1667, 0.8333, 0.3819], ["Ga", 0.0, 0.0, 0.3819], ["Ga", 0.1667, 0.3333, 0.3819], ["Ga", 0.3333, 0.6667, 0.3819], ["Ga", 0.3333, 0.1667, 0.3819], ["Ga", 0.5, 0.5, 0.3819], ["Ga", 0.6667, 0.8333, 0.3819], ["Ga", 0.5, 0.0, 0.3819], ["Ga", 0.6667, 0.3333, 0.3819], ["Ga", 0.8333, 0.6667, 0.3819], ["Ga", 0.8333, 0.1667, 0.3819], ["N", 0.1667, 0.6667, 0.3681], ["N", 0.3333, 1.0, 0.3681], ["N", 0.1667, 0.1667, 0.3681], ["N", 0.3333, 0.5, 0.3681], ["N", 0.5, 0.8333, 0.3681], ["N", 0.5, 0.3333, 0.3681], ["N", 0.6667, 0.6667, 0.3681], ["N", 0.8333, 1.0, 0.3681], ["N", 0.6667, 0.1667, 0.3681], ["N", 0.8333, 0.5, 0.3681], ["N", 0.0, 0.8333, 0.3681], ["N", 1.0, 0.3333, 0.3681], ["H", 0.3333, 1.0, 0.3461], ["H", 0.1667, 0.1667, 0.3461], ["H", 0.3333, 0.5, 0.3461], ["H", 0.5, 0.8333, 0.3461], ["H", 0.6667, 0.6667, 0.3461], ["H", 0.6667, 0.1667, 0.3461], ["H", 0.8333, 0.5, 0.3461], ["H", 0.0, 0.8333, 0.3461], ["H", 1.0, 0.3333, 0.3461], ["Ga", 0.9996, 0.4986, 0.9994], ["Ga", 0.1681, 0.8383, 0.9979], ["Ga", 1.0, 0.999, 0.0007], ["Ga", 0.1686, 0.3366, 0.9993], ["Ga", 0.3355, 0.666, 0.9999], ["Ga", 0.3398, 0.1672, 0.9987], ["Ga", 0.4985, 0.4975, 0.0], ["Ga", 0.6653, 0.8341, 0.0005], ["Ga", 0.4976, 0.9955, 0.0004], ["Ga", 0.6683, 0.3357, 0.002], ["Ga", 0.8358, 0.6669, 0.001], ["Ga", 0.8376, 0.1674, 0.001], ["N", 0.1673, 0.6692, 0.0116], ["N", 0.3329, 0.9994, 0.0141], ["N", 0.1698, 0.1678, 0.0119], ["N", 0.3343, 0.4999, 0.0144], ["N", 0.4999, 0.8314, 0.0149], ["N", 0.5001, 0.3337, 0.0149], ["N", 0.6668, 0.6663, 0.0128], ["N", 0.8338, 0.9994, 0.0145], ["N", 0.6676, 0.1652, 0.0128], ["N", 0.8372, 0.5018, 0.0146], ["N", 0.0029, 0.8348, 0.0143], ["N", 0.002, 0.3344, 0.0145], ["Ga", 0.1668, 0.6676, 0.055], ["Ga", 0.3327, 0.9998, 0.0558], ["Ga", 0.1677, 0.1673, 0.0552], ["Ga", 0.3334, 0.4999, 0.0561], ["Ga", 0.4998, 0.8329, 0.0564], ["Ga", 0.4992, 0.3332, 0.0564], ["Ga", 0.6664, 0.6665, 0.0557], ["Ga", 0.8334, 0.9998, 0.0564], ["Ga", 0.6666, 0.166, 0.0558], ["Ga", 0.8345, 0.5006, 0.0564], ["Ga", 0.0012, 0.8338, 0.0561], ["Ga", 0.0007, 0.3338, 0.0562], ["N", 0.0, 0.5, 0.07], ["N", 0.1667, 0.8333, 0.07], ["N", 0.0, 0.0, 0.07], ["N", 0.1667, 0.3333, 0.07], ["N", 0.3333, 0.6667, 0.07], ["N", 0.3333, 0.1667, 0.07], ["N", 0.5, 0.5, 0.07], ["N", 0.6667, 0.8333, 0.07], ["N", 0.5, 0.0, 0.07], ["N", 0.6667, 0.3333, 0.07], ["N", 0.8333, 0.6667, 0.07], ["N", 0.8333, 0.1667, 0.07], ["Ga", 0.0, 0.5, 0.1123], ["Ga", 0.1667, 0.8333, 0.1123], ["Ga", 0.0, 0.0, 0.1123], ["Ga", 0.1667, 0.3333, 0.1123], ["Ga", 0.3333, 0.6667, 0.1123], ["Ga", 0.3333, 0.1667, 0.1123], ["Ga", 0.5, 0.5, 0.1123], ["Ga", 0.6667, 0.8333, 0.1123], ["Ga", 0.5, 0.0, 0.1123], ["Ga", 0.6667, 0.3333, 0.1123], ["Ga", 0.8333, 0.6667, 0.1123], ["Ga", 0.8333, 0.1667, 0.1123], ["N", 0.1667, 0.6667, 0.1261], ["N", 0.3333, 1.0, 0.1261], ["N", 0.1667, 0.1667, 0.1261], ["N", 0.3333, 0.5, 0.1261], ["N", 0.5, 0.8333, 0.1261], ["N", 0.5, 0.3333, 0.1261], ["N", 0.6667, 0.6667, 0.1261], ["N", 0.8333, 1.0, 0.1261], ["N", 0.6667, 0.1667, 0.1261], ["N", 0.8333, 0.5, 0.1261], ["N", 0.0, 0.8333, 0.1261], ["N", 1.0, 0.3333, 0.1261], ["Ga", 0.1667, 0.6667, 0.1684], ["Ga", 0.3333, 1.0, 0.1684], ["Ga", 0.1667, 0.1667, 0.1684], ["Ga", 0.3333, 0.5, 0.1684], ["Ga", 0.5, 0.8333, 0.1684], ["Ga", 0.5, 0.3333, 0.1684], ["Ga", 0.6667, 0.6667, 0.1684], ["Ga", 0.8333, 1.0, 0.1684], ["Ga", 0.6667, 0.1667, 0.1684], ["Ga", 0.8333, 0.5, 0.1684], ["Ga", 0.0, 0.8333, 0.1684], ["Ga", 1.0, 0.3333, 0.1684], ["N", 0.0, 0.5, 0.1823], ["N", 0.1667, 0.8333, 0.1823], ["N", 0.0, 0.0, 0.1823], ["N", 0.1667, 0.3333, 0.1823], ["N", 0.3333, 0.6667, 0.1823], ["N", 0.3333, 0.1667, 0.1823], ["N", 0.5, 0.5, 0.1823], ["N", 0.6667, 0.8333, 0.1823], ["N", 0.5, 0.0, 0.1823], ["N", 0.6667, 0.3333, 0.1823], ["N", 0.8333, 0.6667, 0.1823], ["N", 0.8333, 0.1667, 0.1823], ["Ga", 0.0, 0.5, 0.2246], ["Ga", 0.1667, 0.8333, 0.2246], ["Ga", 0.0, 0.0, 0.2246], ["Ga", 0.1667, 0.3333, 0.2246], ["Ga", 0.3333, 0.6667, 0.2246], ["Ga", 0.3333, 0.1667, 0.2246], ["Ga", 0.5, 0.5, 0.2246], ["Ga", 0.6667, 0.8333, 0.2246], ["Ga", 0.5, 0.0, 0.2246], ["Ga", 0.6667, 0.3333, 0.2246], ["Ga", 0.8333, 0.6667, 0.2246], ["Ga", 0.8333, 0.1667, 0.2246], ["N", 0.1667, 0.6667, 0.2384], ["N", 0.3333, 1.0, 0.2384], ["N", 0.1667, 0.1667, 0.2384], ["N", 0.3333, 0.5, 0.2384], ["N", 0.5, 0.8333, 0.2384], ["N", 0.5, 0.3333, 0.2384], ["N", 0.6667, 0.6667, 0.2384], ["N", 0.8333, 1.0, 0.2384], ["N", 0.6667, 0.1667, 0.2384], ["N", 0.8333, 0.5, 0.2384], ["N", 0.0, 0.8333, 0.2384], ["N", 1.0, 0.3333, 0.2384], ["H", 0.3333, 1.0, 0.2605], ["H", 0.1667, 0.1667, 0.2605], ["H", 0.3333, 0.5, 0.2605], ["H", 0.5, 0.8333, 0.2605], ["H", 0.6667, 0.6667, 0.2605], ["H", 0.6667, 0.1667, 0.2605], ["H", 0.8333, 0.5, 0.2605], ["H", 0.0, 0.8333, 0.2605], ["H", 1.0, 0.3333, 0.2605], ["O", 0.3354, 0.1601, 0.6469], ["Ti", 0.3227, 0.8165, 0.7004], ["O", 0.2896, 0.9543, 0.6924], ["O", 0.6622, 0.8412, 0.647], ["O", 0.0865, 0.0034, 0.785], ["O", 0.4709, 0.245, 0.8656], ["O", 0.3652, 0.1181, 0.816], ["Ti", 0.4783, 0.8117, 0.9343], ["O", 0.7464, 0.5816, 0.8022], ["Ti", 0.8284, 0.3256, 0.6695], ["O", 0.1371, 0.5449, 0.7433], ["O", 0.8408, 0.2799, 0.91], ["Ti", 0.7343, 0.0376, 0.8342], ["O", 0.8199, 0.9263, 0.8088], ["O", 0.3599, 0.6555, 0.9608], ["O", 0.8393, 0.0223, 0.693], ["O", 0.2166, 0.5146, 0.7958], ["Ti", 0.344, 0.4901, 0.936], ["O", 0.342, 0.2617, 0.7658], ["Ti", 0.8457, 0.9587, 0.8812], ["O", 0.9281, 0.0873, 0.7495], ["O", 0.8788, 0.1905, 0.8017], ["O", 0.1545, 0.6529, 0.6896], ["Ti", 0.2442, 0.1553, 0.796], ["O", 0.6168, 0.0842, 0.8008], ["Ti", 0.1758, 0.4883, 0.6709], ["O", 0.6686, 0.9857, 0.9144], ["O", 0.475, 0.4689, 0.9601], ["O", 0.8418, 0.1685, 0.6466], ["O", 0.3759, 0.869, 0.9143], ["O", 0.534, 0.1682, 0.9188], ["Ti", 0.3159, 0.2056, 0.8886], ["O", 0.8815, 0.4785, 0.6952], ["O", 0.1705, 0.3637, 0.9598], ["O", 0.2492, 0.0421, 0.9077], ["O", 0.909, 0.579, 0.7509], ["O", 0.1241, 0.2292, 0.8047], ["O", 0.4437, 0.6353, 0.7516], ["O", 0.1412, 0.1443, 0.6903], ["O", 0.1367, 0.4026, 0.9092], ["Ti", 0.8282, 0.991, 0.941], ["Ti", 0.5903, 0.6443, 0.7317], ["Ti", 0.9934, 0.337, 0.9392], ["O", 0.9874, 0.4656, 0.9598], ["O", 0.9741, 0.7194, 0.8268], ["O", 0.9533, 0.7834, 0.6918], ["Ti", 0.9621, 0.4717, 0.7319], ["O", 0.6635, 0.3432, 0.7653], ["Ti", 0.8352, 0.8144, 0.671], ["O", 0.6644, 0.8642, 0.9608], ["O", 0.1632, 0.8722, 0.9573], ["O", 0.5056, 0.5433, 0.6446], ["O", 0.0787, 0.3925, 0.849], ["O", 0.9282, 0.4368, 0.8028], ["Ti", 0.4827, 0.2653, 0.7451], ["Ti", 0.0657, 0.3692, 0.8117], ["O", 0.1476, 0.3323, 0.6468], ["O", 0.6868, 0.8893, 0.8565], ["Ti", 0.8039, 0.1118, 0.7279], ["Ti", 0.2963, 0.122, 0.6838], ["O", 0.1173, 0.7858, 0.6443], ["Ti", 0.4868, 0.9578, 0.7666], ["O", 0.9676, 0.9728, 0.9608], ["O", 0.8325, 0.6811, 0.6463], ["O", 0.9581, 0.7096, 0.9069], ["O", 0.383, 0.1649, 0.9601], ["O", 0.6455, 0.9908, 0.7451], ["O", 0.8661, 0.6868, 0.9618], ["Ti", 0.3001, 0.6464, 0.7671], ["O", 0.668, 0.3668, 0.9636], ["Ti", 0.9577, 0.067, 0.787], ["O", 0.6824, 0.3279, 0.8203], ["Ti", 0.7997, 0.5828, 0.8884], ["O", 0.6573, 0.4656, 0.9109], ["O", 0.7142, 0.1627, 0.6936], ["O", 0.957, 0.9264, 0.8583], ["O", 0.6253, 0.1051, 0.8593], ["O", 0.0009, 0.4928, 0.6471], ["O", 0.7101, 0.3347, 0.6457], ["Ti", 0.0048, 0.6691, 0.6704], ["O", 0.0137, 0.3269, 0.6909], ["O", 0.8824, 0.1302, 0.8579], ["O", 0.7469, 0.6631, 0.859], ["O", 0.5768, 0.4764, 0.7384], ["O", 0.4956, 0.8454, 0.6871], ["Ti", 0.0584, 0.2734, 0.88], ["O", 0.8345, 0.8575, 0.9151], ["Ti", 0.5395, 0.3416, 0.9389], ["Ti", 0.6689, 0.1433, 0.9009], ["O", 0.3488, 0.8177, 0.7385], ["O", 0.7429, 0.7207, 0.7528], ["O", 0.1836, 0.2239, 0.8689], ["O", 0.8743, 0.1668, 0.9611], ["O", 0.8527, 0.2876, 0.7473], ["Ti", 0.7563, 0.2684, 0.7884], ["O", 0.8487, 0.4841, 0.864], ["O", 0.4467, 0.6472, 0.9147], ["O", 0.4587, 0.9497, 0.9622], ["O", 0.3352, 0.5392, 0.6911], ["O", 0.4366, 0.2399, 0.707], ["Ti", 0.6528, 0.0008, 0.6683], ["O", 0.3193, 0.6395, 0.6449], ["O", 0.5462, 0.0206, 0.6436], ["O", 0.6503, 0.7061, 0.6931], ["O", 0.3684, 0.3419, 0.9152], ["O", 0.3903, 0.8079, 0.7899], ["Ti", 0.8578, 0.7877, 0.8319], ["Ti", 0.0066, 0.1605, 0.6729], ["Ti", 0.8566, 0.5262, 0.8262], ["O", 0.961, 0.9845, 0.6478], ["Ti", 0.4866, 0.6597, 0.667], ["O", 0.4443, 0.0878, 0.7556], ["Ti", 0.5283, 0.1802, 0.8369], ["Ti", 0.979, 0.8162, 0.9385], ["O", 0.954, 0.1165, 0.9079], ["Ti", 0.7436, 0.5552, 0.7638], ["Ti", 0.3462, 0.9976, 0.9359]]}, "definitions": "The barrier for holes is the channel's valence edge less the insulator's, and that for electrons is the insulator's conduction edge less the channel's. By our own rule, the glass's valence edge passes over one filled level for every 20 anions, which in oxides usually puts it 0.2 to 0.7 eV under the highest, and with nitrogen can put it further. Its conduction edge passes over up to as many empty levels that are spread over fewer than ten atoms.", "notes_on_the_results": {"known_limit": "Against 12 measured cases on GaN and SiC, ten of this method's conduction edges were within about 0.8 eV, as often high as low. MgO's was about 3 eV too low, and that of an oxide of Al and Ti 1.5 eV too high. So a change in the barrier for electrons between insulators was no better than predicting none. "}, "run_times": ["r²SCAN and HSE06 on the channel's crystal (4 atoms): 11 s on 16 vCPUs (Intel Xeon).", "melt, quench and vibrations of the glass with PET-MAD, 6 runs (105 atoms): 1,273 to 3,228 s each on 4 vCPUs (AMD EPYC, Intel Xeon).", "r²SCAN relaxation of the glass in the DFT code, 6 runs (105 atoms): 143 to 1,404 s each on 16 vCPUs (AMD EPYC, Intel Xeon).", "levels of the glass in the DFT code, once with HSE06 and twice with dielectric-dependent PBE0, 6 runs (105 atoms): 282 to 732 s each on 16 vCPUs (AMD EPYC).", "melt and quench of the insulator on the channel with PET-MAD, 10 runs (285 atoms): 638 to 1,809 s each on 16 vCPUs (AMD EPYC, Intel Xeon).", "r²SCAN relaxation of the stack in the DFT code, 10 runs (375 atoms): 425 to 1,626 s each on 16 vCPUs (AMD EPYC, Intel Xeon)."]}